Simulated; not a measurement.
{"series": "Ions by the loss of Me from MMe(Me-amd), in the gas", "what_changes": "the central atom, M", "about": "These values are gathered from the members' own records, and the series may have further members that aren't given here. A pair of members is compared in the methods that have both. The methods disagree on it if two put it in opposite orders, each by more than any stated margin, and it's otherwise too close to tell if one is within that margin. Signs are counted likewise. A percentage is null where the mean size is within the margin. Agreement between methods doesn't show that they're right.", "quantities": [{"quantity": "the threshold at 0 K of dissociative attachment, with the electron on what is lost, in eV", "methods_and_checks": ["A threshold is the least energy that an electron has to bring for the parts at rest, with no barrier or resonance calculated, and a negative one means that the step gives out energy. Single points in PySCF, in a triple-zeta basis with diffuse functions (quadruple zeta for CCSD(T)), on ωB97X-D3(BJ) structures, with a shared spin–orbit shift and, unless the value is vertical, zero-point energy. A member may never have been made. Each ion has the lowest form that any start reached. Other isomers weren't searched for, and may lie lower. Thresholds of attachment aren't checked against measurements."], "members": [{"member": "e⁻ + ZnMe(Me-amd) → Zn(Me-amd) + CH3⁻", "ωB97M-V": 3.13, "PBE0-D3(BJ)": 3.13, "r²SCAN-D4": 3.05, "B2GP-PLYP-D3(BJ)": 3.13}, {"member": "e⁻ + AlMe(Me-amd) → Al(Me-amd) + CH3⁻", "ωB97M-V": 1.85, "PBE0-D3(BJ)": 2.21, "r²SCAN-D4": 2.29, "B2GP-PLYP-D3(BJ)": 2.07, "CCSD(T)": 1.95}, {"member": "e⁻ + GaMe(Me-amd) → Ga(Me-amd) + CH3⁻", "ωB97M-V": 1.19, "PBE0-D3(BJ)": 1.4, "r²SCAN-D4": 1.43, "B2GP-PLYP-D3(BJ)": 1.31, "CCSD(T)": 1.24}, {"member": "e⁻ + InMe(Me-amd) → In(Me-amd) + CH3⁻", "ωB97M-V": 0.89, "PBE0-D3(BJ)": 0.99, "r²SCAN-D4": 1.0, "B2GP-PLYP-D3(BJ)": 0.85, "CCSD(T)": 0.82}], "agreement": {"margin": 0.05, "all methods": {"on_each_member's_sign": {"agree": 4, "disagree": 0}, "on_each_pair's_order": {"agree": 6, "disagree": 0}}, "PBE0-D3(BJ) against ωB97M-V": {"on_each_member's_sign": {"agree": 4, "disagree": 0}, "on_each_pair's_order": {"agree": 6, "disagree": 0}, "mean_difference": 0.167, "mean_absolute_difference_as_percent_of_the_mean_size": 9.5, "mean_absolute_difference_in_changes_between_members_as_percent_of_their_mean_size": 16.1}, "r²SCAN-D4 against ωB97M-V": {"on_each_member's_sign": {"agree": 4, "disagree": 0}, "on_each_pair's_order": {"agree": 6, "disagree": 0}, "mean_difference": 0.177, "mean_absolute_difference_as_percent_of_the_mean_size": 12.3, "mean_absolute_difference_in_changes_between_members_as_percent_of_their_mean_size": 22.9}, "B2GP-PLYP-D3(BJ) against ωB97M-V": {"on_each_member's_sign": {"agree": 4, "disagree": 0}, "on_each_pair's_order": {"agree": 6, "disagree": 0}, "mean_difference": 0.075, "mean_absolute_difference_as_percent_of_the_mean_size": 5.4, "mean_absolute_difference_in_changes_between_members_as_percent_of_their_mean_size": 12.2}, "CCSD(T) against ωB97M-V": {"on_each_member's_sign": {"agree": 3, "disagree": 0}, "on_each_pair's_order": {"agree": 3, "disagree": 0}, "mean_difference": 0.0267, "mean_absolute_difference_as_percent_of_the_mean_size": 5.6, "mean_absolute_difference_in_changes_between_members_as_percent_of_their_mean_size": 17.7}}}, {"quantity": "the threshold at 0 K of dissociative ionisation, in eV", "methods_and_checks": ["A threshold is the least energy that an electron has to bring for the parts at rest, with no barrier or resonance calculated, and a negative one means that the step gives out energy. Single points in PySCF, in a triple-zeta basis with diffuse functions (quadruple zeta for CCSD(T)), on ωB97X-D3(BJ) structures, with a shared spin–orbit shift and, unless the value is vertical, zero-point energy. A member may never have been made. Each ion has the lowest form that any start reached. Other isomers weren't searched for, and may lie lower. The check that follows covers only the members that are marked as within it. On 16 measured thresholds of dissociative ionisation (of halomethanes, three hydrides and three carbonyls), ωB97M-V is off by a mean of 0.25 eV (2.1%), which passes the limit of 3% that was set beforehand, as do its trends."], "members": [{"member": "e⁻ + ZnMe(Me-amd) → Zn(Me-amd)⁺ + CH3 + 2 e⁻", "ωB97M-V": 9.72, "PBE0-D3(BJ)": 9.61, "r²SCAN-D4": 9.58, "B2GP-PLYP-D3(BJ)": 9.58}, {"member": "e⁻ + AlMe(Me-amd) → Al(Me-amd)⁺ + CH3 + 2 e⁻", "ωB97M-V": 8.53, "PBE0-D3(BJ)": 8.58, "r²SCAN-D4": 8.49, "B2GP-PLYP-D3(BJ)": 8.49, "CCSD(T)": 8.63}, {"member": "e⁻ + GaMe(Me-amd) → Ga(Me-amd)⁺ + CH3 + 2 e⁻", "ωB97M-V": 8.47, "PBE0-D3(BJ)": 8.45, "r²SCAN-D4": 8.44, "B2GP-PLYP-D3(BJ)": 8.59, "CCSD(T)": 8.63}, {"member": "e⁻ + InMe(Me-amd) → In(Me-amd)⁺ + CH3 + 2 e⁻", "ωB97M-V": 7.94, "PBE0-D3(BJ)": 7.79, "r²SCAN-D4": 7.75, "B2GP-PLYP-D3(BJ)": 7.86, "CCSD(T)": 7.95}], "agreement": {"margin": 0.05, "all methods": {"on_each_member's_sign": {"agree": 4, "disagree": 0}, "on_each_pair's_order": {"agree": 5, "disagree": 1}}, "PBE0-D3(BJ) against ωB97M-V": {"on_each_member's_sign": {"agree": 4, "disagree": 0}, "on_each_pair's_order": {"agree": 6, "disagree": 0}, "mean_difference": -0.0575, "mean_absolute_difference_as_percent_of_the_mean_size": 1.0, "mean_absolute_difference_in_changes_between_members_as_percent_of_their_mean_size": 12.8}, "r²SCAN-D4 against ωB97M-V": {"on_each_member's_sign": {"agree": 4, "disagree": 0}, "on_each_pair's_order": {"agree": 5, "disagree": 0, "too_close_to_tell": 1}, "mean_difference": -0.1, "mean_absolute_difference_as_percent_of_the_mean_size": 1.2, "mean_absolute_difference_in_changes_between_members_as_percent_of_their_mean_size": 10.7}, "B2GP-PLYP-D3(BJ) against ωB97M-V": {"on_each_member's_sign": {"agree": 4, "disagree": 0}, "on_each_pair's_order": {"agree": 5, "disagree": 1}, "mean_difference": -0.035, "mean_absolute_difference_as_percent_of_the_mean_size": 1.1, "mean_absolute_difference_in_changes_between_members_as_percent_of_their_mean_size": 15.2}, "CCSD(T) against ωB97M-V": {"on_each_member's_sign": {"agree": 3, "disagree": 0}, "on_each_pair's_order": {"agree": 2, "disagree": 0, "too_close_to_tell": 1}, "mean_difference": 0.09, "mean_absolute_difference_as_percent_of_the_mean_size": 1.1, "mean_absolute_difference_in_changes_between_members_as_percent_of_their_mean_size": 25.4}}}, {"quantity": "the threshold at 0 K of dissociative attachment, with the electron on what remains, in eV", "methods_and_checks": ["A threshold is the least energy that an electron has to bring for the parts at rest, with no barrier or resonance calculated, and a negative one means that the step gives out energy. Single points in PySCF, in a triple-zeta basis with diffuse functions (quadruple zeta for CCSD(T)), on ωB97X-D3(BJ) structures, with a shared spin–orbit shift and, unless the value is vertical, zero-point energy. A member may never have been made. Each ion has the lowest form that any start reached. Other isomers weren't searched for, and may lie lower. Thresholds of attachment aren't checked against measurements."], "members": [{"member": "e⁻ + ZnMe(Me-amd) → Zn(Me-amd)⁻ (rearranged) + CH3", "note": "Zn(Me-amd)⁻ has 1 stretched or broken Zn–N bond (4.43 Å). So this value isn't comparable with an intact ion's.", "ωB97M-V": 1.82, "PBE0-D3(BJ)": 1.77, "r²SCAN-D4": 1.64, "B2GP-PLYP-D3(BJ)": 1.75}, {"member": "e⁻ + AlMe(Me-amd) → Al(Me-amd)⁻ + CH3", "ωB97M-V": 2.36, "PBE0-D3(BJ)": 2.36, "r²SCAN-D4": 2.23, "B2GP-PLYP-D3(BJ)": 2.41, "CCSD(T)": 2.31}, {"member": "e⁻ + GaMe(Me-amd) → Ga(Me-amd)⁻ (rearranged) + CH3", "note": "Ga(Me-amd)⁻ has 1 stretched or broken Ga–N bond (4.27 Å). So this value isn't comparable with an intact ion's.", "ωB97M-V": 1.51, "PBE0-D3(BJ)": 1.47, "r²SCAN-D4": 1.38, "B2GP-PLYP-D3(BJ)": 1.5, "CCSD(T)": 1.5}], "agreement": {"margin": 0.05, "all methods": {"on_each_member's_sign": {"agree": 3, "disagree": 0}, "on_each_pair's_order": {"agree": 3, "disagree": 0}}, "PBE0-D3(BJ) against ωB97M-V": {"on_each_member's_sign": {"agree": 3, "disagree": 0}, "on_each_pair's_order": {"agree": 3, "disagree": 0}, "mean_difference": -0.03, "mean_absolute_difference_as_percent_of_the_mean_size": 1.6, "mean_absolute_difference_in_changes_between_members_as_percent_of_their_mean_size": 5.9}, "r²SCAN-D4 against ωB97M-V": {"on_each_member's_sign": {"agree": 3, "disagree": 0}, "on_each_pair's_order": {"agree": 3, "disagree": 0}, "mean_difference": -0.147, "mean_absolute_difference_as_percent_of_the_mean_size": 7.7, "mean_absolute_difference_in_changes_between_members_as_percent_of_their_mean_size": 5.9}, "B2GP-PLYP-D3(BJ) against ωB97M-V": {"on_each_member's_sign": {"agree": 3, "disagree": 0}, "on_each_pair's_order": {"agree": 3, "disagree": 0}, "mean_difference": -0.01, "mean_absolute_difference_as_percent_of_the_mean_size": 2.3, "mean_absolute_difference_in_changes_between_members_as_percent_of_their_mean_size": 14.1}, "CCSD(T) against ωB97M-V": {"on_each_member's_sign": {"agree": 2, "disagree": 0}, "on_each_pair's_order": {"agree": 1, "disagree": 0}, "mean_difference": -0.03, "mean_absolute_difference_as_percent_of_the_mean_size": 1.6, "mean_absolute_difference_in_changes_between_members_as_percent_of_their_mean_size": 4.7}}}]}